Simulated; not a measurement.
{"formula": "CaTeO4", "space_group": "Pbcn", "property": "electronic permittivity and Born charges", "method": {"name": "HSE06 perturbation theory, with the ions held, on the structure from r²SCAN", "program": "dft", "known_error": "In our tests of HSE06 on 19 crystals without moments, the electronic permittivity was typically 2% from the measured one, and at worst 35% too low."}, "notes": ["Those differ slightly, which adds to the error of any difference between the runs, and can by itself fail a check.", "The indices and the reflectance, at normal incidence, hold well below the gap and above the vibrations, and the polarisability is by Clausius and Mossotti's relation. A single permittivity is a mean over directions, and the single index and the reflectance follow from the mean electronic permittivity. The principal indices are listed lowest first, and the birefringence is their spread.", "Tensors have x along a and y in the plane of a and b, and a Born tensor is that of the atom at its site's listed position, with a row for each direction of the field. An element's sites are numbered in the structure's order.", "The structure's stability wasn't tested in HSE06.", "The values leave out spin–orbit coupling.", "The remaining notes are on the crystal's structure and ground state.", "The gap in r²SCAN is typically 20 to 30% too narrow, by our tests."], "caution": "Some of these results are doubtful; see the notes after them.", "structure": {"cell": {"a": 5.233, "b": 12.689, "c": 5.005}, "sites": [["Ca", "4c", 0, 0.1697, 0.25], ["Te", "4c", 0, 0.4278, 0.25], ["O", "8d", 0.2021, 0.4559, 0.572], ["O", "8d", 0.2198, 0.327, 0.1159]], "relaxed_in": "r²SCAN", "starting_structure": "a calculated one from the Materials Project"}, "values": {"electronic_permittivity": 3.13, "refractive_index": 1.77, "principal_refractive_indices": [1.688, 1.794, 1.825], "birefringence": 0.137, "reflectance_below_the_gap": 0.077, "electronic_polarisability_Å3_per_formula_unit": 8.24, "electronic_permittivity_tensor": [[2.85, 0, 0], [0, 3.22, 0], [0, 0, 3.33]], "born_charges_e": [{"site": "Ca", "mean": 2.55, "tensor": [[2.61, 0, 0.29], [0, 2.7, 0], [0.18, 0, 2.32]]}, {"site": "Te", "mean": 4.64, "tensor": [[3.54, 0, -0.12], [0, 4.7, 0], [-0.2, 0, 5.68]]}, {"site": "O1", "mean": -1.86, "tensor": [[-1.44, 0.29, -0.22], [0.29, -1.77, -0.41], [-0.14, -0.6, -2.36]]}, {"site": "O2", "mean": -1.73, "tensor": [[-1.63, 0.28, 0.46], [0.22, -1.93, -0.19], [0.4, -0.02, -1.64]]}]}, "ground_state": {"method": "r²SCAN", "program": "dft", "energy_above_hull_meV_per_atom": 0, "magnetic_order": "none"}, "notes_on_the_results": {"notes": ["The field's k-mesh was a little too coarse. So HSE06's response is corrected by two thirds of the change that r²SCAN shows from that mesh to a converged one, since HSE06's electronic permittivity changed by about that share in our tests. Uncorrected, the mean electronic permittivity is 3.11.", "The remaining notes are on the crystal's structure and ground state.", "Learned potentials relaxed some other structures of this formula and put them higher, and DFT didn't calculate them, so one may still be lower."]}, "run_times": {"this_property": ["HSE06 single point (24 atoms, 8 k-points): 18 s on 16 vCPUs (Intel Xeon).", "HSE06 DFPT permittivity and Born charges with their ground state (24 atoms, 8 k-points): 8.1 min on 16 vCPUs (AMD EPYC).", "r²SCAN DFPT permittivity and Born charges with their ground state (24 atoms, 8 k-points): 2.3 min on 4 vCPUs (AMD EPYC).", "r²SCAN DFPT permittivity and Born charges with their ground state (24 atoms, 32 k-points, further k-points of its own for the field's response): 28 s on 16 vCPUs (AMD EPYC).", "Together these used 2.5 vCPU-hours."]}}